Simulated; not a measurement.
{"series": "Core levels after adsorption of the methoxysilanes on α-cristobalite SiO₂(101) with 4.9 single silanols per nm²", "what_changes": "the number of methoxy groups", "about": "These values are gathered from the members' own records, and the series may have further members that aren't given here. A pair of members is compared in the methods that have both. The methods disagree on it if two put it in opposite orders, each by more than any stated margin, and it's otherwise too close to tell if one is within that margin. Signs are counted likewise. A percentage is null where the mean size is within the margin. Agreement between methods doesn't show that they're right.", "quantities": [{"quantity": "Si 2p3/2 binding energy from the clean face's vacuum level, in eV", "methods_and_checks": ["Plane-wave PAW DFT in VASP 6.6.1, as the difference of total energies with and without a core hole, corrected on a surface for the hole's periodic images. Each functional takes the same structure, which r²SCAN+rVV10 in our DFT code relaxed, mostly from a learned potential's proposal. Each element's binding energies are tied to one measured line, so the functionals' agreement on their size shows little, and it's their changes between members that test them. The runs have a frozen core, and on our test molecules r²SCAN's 2p shifts of Al, Si, P and S were on average 6 to 7% larger than all-electron PySCF's, by up to 0.6 eV, and some metals' were off by as large a share or more. A small shift whose initial- and final-state parts nearly cancel can be off by a larger one. A member with unlike atoms of an element gives the sort that its note names. Unless the quantity names an element, that atom can be of another element from one member to the next, as the one that binds comes first. Outside metals each face has its own zero, its vacuum level, so a change of binding energy between faces includes that of their potentials, and spectra wouldn't show it as it stands. Members can differ in their site and coverage, and their own records have the known errors."], "members": [{"member": "SiMe3(OMe)", "note": "2p3/2 of Si in SiMe3(OMe) (which has no bond to the surface), bonded to O and 3 C; its sort is unchecked against measurements", "r²SCAN": 106.49, "HSE06": 106.51, "PBEsol": 106.44}, {"member": "SiMe2(OMe)2", "note": "2p3/2 of Si in SiMe2(OMe)2 (which has no bond to the surface), bonded to 2 O and 2 C; its sort is unchecked against measurements", "r²SCAN": 107.39, "HSE06": 107.42, "PBEsol": 107.29}, {"member": "SiMe(OMe)3", "note": "2p3/2 of Si in SiMe(OMe)3 (which has no bond to the surface), bonded to 3 O and C; its sort is unchecked against measurements", "r²SCAN": 108.25, "HSE06": 108.29, "PBEsol": 108.11}], "agreement": {"margin": 0.1, "all methods": {"on_each_member's_sign": {"agree": 3, "disagree": 0}, "on_each_pair's_order": {"agree": 3, "disagree": 0}}, "HSE06 against r²SCAN": {"on_each_member's_sign": {"agree": 3, "disagree": 0}, "on_each_pair's_order": {"agree": 3, "disagree": 0}, "mean_difference": 0.03, "mean_absolute_difference_as_percent_of_the_mean_size": 0.0, "mean_absolute_difference_in_changes_between_members_as_percent_of_their_mean_size": 1.1}, "PBEsol against r²SCAN": {"on_each_member's_sign": {"agree": 3, "disagree": 0}, "on_each_pair's_order": {"agree": 3, "disagree": 0}, "mean_difference": -0.0967, "mean_absolute_difference_as_percent_of_the_mean_size": 0.1, "mean_absolute_difference_in_changes_between_members_as_percent_of_their_mean_size": 5.1}}}, {"quantity": "shift of the named atom's line from the free molecule's, in eV", "methods_and_checks": ["Plane-wave PAW DFT in VASP 6.6.1, as the difference of total energies with and without a core hole, corrected on a surface for the hole's periodic images. Each functional takes the same structure, which r²SCAN+rVV10 in our DFT code relaxed, mostly from a learned potential's proposal. Each element's binding energies are tied to one measured line, so the functionals' agreement on their size shows little, and it's their changes between members that test them. The runs have a frozen core, and on our test molecules r²SCAN's 2p shifts of Al, Si, P and S were on average 6 to 7% larger than all-electron PySCF's, by up to 0.6 eV, and some metals' were off by as large a share or more. A small shift whose initial- and final-state parts nearly cancel can be off by a larger one. A member with unlike atoms of an element gives the sort that its note names. Unless the quantity names an element, that atom can be of another element from one member to the next, as the one that binds comes first. Outside metals each face has its own zero, its vacuum level, so a change of binding energy between faces includes that of their potentials, and spectra wouldn't show it as it stands. Members can differ in their site and coverage, and their own records have the known errors."], "members": [{"member": "SiMe3(OMe)", "note": "2p3/2 of Si in SiMe3(OMe) (which has no bond to the surface), bonded to O and 3 C; counted from free SiMe3(OMe)'s Si bonded to O and 3 C; its sort is unchecked against measurements", "r²SCAN": 0.18, "HSE06": 0.17, "PBEsol": 0.13}, {"member": "SiMe2(OMe)2", "note": "2p3/2 of Si in SiMe2(OMe)2 (which has no bond to the surface), bonded to 2 O and 2 C; counted from free SiMe2(OMe)2's Si bonded to 2 O and 2 C; its sort is unchecked against measurements", "r²SCAN": 0.57, "HSE06": 0.57, "PBEsol": 0.53}, {"member": "SiMe(OMe)3", "note": "2p3/2 of Si in SiMe(OMe)3 (which has no bond to the surface), bonded to 3 O and C; counted from free SiMe(OMe)3's Si bonded to 3 O and C; its sort is unchecked against measurements", "r²SCAN": 0.94, "HSE06": 0.95, "PBEsol": 0.9}], "agreement": {"margin": 0.1, "all methods": {"on_each_member's_sign": {"agree": 3, "disagree": 0}, "on_each_pair's_order": {"agree": 3, "disagree": 0}}, "HSE06 against r²SCAN": {"on_each_member's_sign": {"agree": 3, "disagree": 0}, "on_each_pair's_order": {"agree": 3, "disagree": 0}, "mean_difference": 0.0, "mean_absolute_difference_as_percent_of_the_mean_size": 1.2, "mean_absolute_difference_in_changes_between_members_as_percent_of_their_mean_size": 2.6}, "PBEsol against r²SCAN": {"on_each_member's_sign": {"agree": 3, "disagree": 0}, "on_each_pair's_order": {"agree": 3, "disagree": 0}, "mean_difference": -0.0433, "mean_absolute_difference_as_percent_of_the_mean_size": 7.7, "mean_absolute_difference_in_changes_between_members_as_percent_of_their_mean_size": 1.3}}}, {"quantity": "O 1s binding energy from the clean face's vacuum level, in eV", "methods_and_checks": ["Plane-wave PAW DFT in VASP 6.6.1, as the difference of total energies with and without a core hole, corrected on a surface for the hole's periodic images. Each functional takes the same structure, which r²SCAN+rVV10 in our DFT code relaxed, mostly from a learned potential's proposal. Each element's binding energies are tied to one measured line, so the functionals' agreement on their size shows little, and it's their changes between members that test them. The runs have a frozen core, and on our test molecules r²SCAN's 2p shifts of Al, Si, P and S were on average 6 to 7% larger than all-electron PySCF's, by up to 0.6 eV, and some metals' were off by as large a share or more. A small shift whose initial- and final-state parts nearly cancel can be off by a larger one. A member with unlike atoms of an element gives the sort that its note names. Unless the quantity names an element, that atom can be of another element from one member to the next, as the one that binds comes first. Outside metals each face has its own zero, its vacuum level, so a change of binding energy between faces includes that of their potentials, and spectra wouldn't show it as it stands. Members can differ in their site and coverage, and their own records have the known errors."], "members": [{"member": "SiMe3(OMe)", "note": "1s of O in SiMe3(OMe) (which has no bond to the surface), bonded to C and Si; its sort is unchecked against measurements", "r²SCAN": 538.03, "HSE06": 537.99, "PBEsol": 538.1}, {"member": "SiMe2(OMe)2", "note": "1s of O in SiMe2(OMe)2 (which has no bond to the surface), bonded to C and Si; its sort is unchecked against measurements", "r²SCAN": 538.17, "HSE06": 538.14, "PBEsol": 538.24}, {"member": "SiMe(OMe)3", "note": "1s of O in SiMe(OMe)3 (which has no bond to the surface), bonded to C and Si; its sort is unchecked against measurements", "r²SCAN": 538.65, "HSE06": 538.62, "PBEsol": 538.72}], "agreement": {"margin": 0.1, "all methods": {"on_each_member's_sign": {"agree": 3, "disagree": 0}, "on_each_pair's_order": {"agree": 3, "disagree": 0}}, "HSE06 against r²SCAN": {"on_each_member's_sign": {"agree": 3, "disagree": 0}, "on_each_pair's_order": {"agree": 3, "disagree": 0}, "mean_difference": -0.0333, "mean_absolute_difference_as_percent_of_the_mean_size": 0.0, "mean_absolute_difference_in_changes_between_members_as_percent_of_their_mean_size": 1.6}, "PBEsol against r²SCAN": {"on_each_member's_sign": {"agree": 3, "disagree": 0}, "on_each_pair's_order": {"agree": 3, "disagree": 0}, "mean_difference": 0.07, "mean_absolute_difference_as_percent_of_the_mean_size": 0.0, "mean_absolute_difference_in_changes_between_members_as_percent_of_their_mean_size": 0.0}}}, {"quantity": "C 1s binding energy from the clean face's vacuum level, in eV", "methods_and_checks": ["Plane-wave PAW DFT in VASP 6.6.1, as the difference of total energies with and without a core hole, corrected on a surface for the hole's periodic images. Each functional takes the same structure, which r²SCAN+rVV10 in our DFT code relaxed, mostly from a learned potential's proposal. Each element's binding energies are tied to one measured line, so the functionals' agreement on their size shows little, and it's their changes between members that test them. The runs have a frozen core, and on our test molecules r²SCAN's 2p shifts of Al, Si, P and S were on average 6 to 7% larger than all-electron PySCF's, by up to 0.6 eV, and some metals' were off by as large a share or more. A small shift whose initial- and final-state parts nearly cancel can be off by a larger one. A member with unlike atoms of an element gives the sort that its note names. Unless the quantity names an element, that atom can be of another element from one member to the next, as the one that binds comes first. Outside metals each face has its own zero, its vacuum level, so a change of binding energy between faces includes that of their potentials, and spectra wouldn't show it as it stands. Members can differ in their site and coverage, and their own records have the known errors."], "members": [{"member": "SiMe3(OMe)", "note": "1s of C in SiMe3(OMe) (which has no bond to the surface), bonded to 3 H and Si; its sort is unchecked against measurements", "r²SCAN": 289.78, "HSE06": 289.79, "PBEsol": 289.79}, {"member": "SiMe2(OMe)2", "note": "1s of C in SiMe2(OMe)2 (which has no bond to the surface), bonded to 3 H and O; its sort is unchecked against measurements", "r²SCAN": 292.1, "HSE06": 292.12, "PBEsol": 291.99}, {"member": "SiMe(OMe)3", "note": "1s of C in SiMe(OMe)3 (which has no bond to the surface), bonded to 3 H and O; its sort is unchecked against measurements", "r²SCAN": 292.58, "HSE06": 292.6, "PBEsol": 292.47}], "agreement": {"margin": 0.1, "all methods": {"on_each_member's_sign": {"agree": 3, "disagree": 0}, "on_each_pair's_order": {"agree": 3, "disagree": 0}}, "HSE06 against r²SCAN": {"on_each_member's_sign": {"agree": 3, "disagree": 0}, "on_each_pair's_order": {"agree": 3, "disagree": 0}, "mean_difference": 0.0167, "mean_absolute_difference_as_percent_of_the_mean_size": 0.0, "mean_absolute_difference_in_changes_between_members_as_percent_of_their_mean_size": 0.4}, "PBEsol against r²SCAN": {"on_each_member's_sign": {"agree": 3, "disagree": 0}, "on_each_pair's_order": {"agree": 3, "disagree": 0}, "mean_difference": -0.07, "mean_absolute_difference_as_percent_of_the_mean_size": 0.0, "mean_absolute_difference_in_changes_between_members_as_percent_of_their_mean_size": 4.3}}}]}